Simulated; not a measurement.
{"title": "A matched pair for the selective deposition of HfO₂: HfCl₄, with SiMe₃(NMe₂) as the inhibitor, on H-terminated SiGe and on SiO₂", "precursor": "HfCl₄ [hafnium tetrachloride]", "inhibitor": "SiMe₃(NMe₂) [(dimethylamino)trimethylsilane]", "co-reactant": "H₂O [water]", "series": ["Selective deposition: HfCl₄ [hafnium tetrachloride], after SiMe₃(NMe₂) [(dimethylamino)trimethylsilane], on two surfaces. The first is each member in turn, and the second is amorphous SiO₂ with 4.1 OH per nm²"], "method": "Plane-wave PAW DFT, on periodic slabs. Learned potentials quenched any glass and proposed the poses and paths, and r²SCAN+rVV10 refined the lowest, so it gives the structures, bond lengths and charges. The other functionals' energies are single points on those structures, with hybrids only where the slab has a gap. A lower pose or path may exist, and only a few sorts of first reaction were searched. On a layer those were up to three sorts at what is left of the surface, and one attack on the inhibitor.", "known_errors": "Such calculations failed our test of whether they predict a measured selectivity. A kinetic rule, which we fixed beforehand, turned their energies into a call of growth on one surface, on the other, or with no selectivity. It was right for 22 of 50 published cases (44%), where always saying “no selectivity” is right for 25. Of the 25 selective cases it got 6 and had 3 backwards, and it called 9 of the other 25 selective. Where all the functionals agreed it was right for 19 of 38. On 24 further cases it got 11, as does that same guess. This tests the slabs, the energies and that rule together, and says nothing of any one energy's accuracy. The simpler comparisons of rates that are given here weren't tested themselves, and neither they nor the methods' agreement should be read as a forecast of whether or where a film grows. Each surface is one small, ideal patch, which is taken to stay as it is. A rate is that of the most reactive site that was found, however scarce, so a face with few such sites can seem as reactive as one with many. Steps, grain boundaries, dirt, later reactions, the precursor's decomposition in the gas and the growth of nuclei are left out, so a ratio of first steps' rates isn't a film's selectivity. This method's transition states missed our check against measurements: r²SCAN+rVV10 put 18 of 19, mostly of small molecules on silicon and metals, lower against the gas than experiments do, and was off by 0.38 eV on average (76% of their mean size, or 3.7 decades in a rate at 250 °C), and rev-vdW-DF2 by 0.30 eV (59%). A second check judged r²SCAN+rVV10's mean errors by pass marks that we fixed beforehand. Its measurements are mostly of small molecules, and its desorptions mostly of weakly bound ones, near 200 K. The 55 free-energy barriers to desorption from metals were 22% off, mostly too high, which passes, but is no better than guessing one value for all (rev-vdW-DF2 was 30% off, mostly too low, and misses). Without Au and Ag r²SCAN+rVV10's error is 32%, which would miss. The 31 on bare oxides and graphite were 18% off, which passes (rev-vdW-DF2 was 29% off, and misses). The 20 prefactors of desorption were 1.5 decades off, mostly too high, which only just passes, but is no better than guessing one value for all. The 16 free-energy barriers to a first reaction on metals were 26% off, mostly too low, which misses (rev-vdW-DF2 was 26% off, mostly too low, and misses). The 14 free-energy barriers to a layer's decomposition on metals were 51% off, mostly too high, which misses, and is no better than guessing one value for all (rev-vdW-DF2 was 50% off, and misses). The worst was four times too high, in a perfect layer that left its fragments no free site, and 3 more layers gave no value. The 10 chances that a precursor reacts at a collision were 4.2 decades off, too high in 8, which misses, and is no better than guessing one value for all (rev-vdW-DF2 was 4.0 decades off, too high in 8, and misses). About half of those references are our estimates from the dose that saturates a face, whereas the calculation is for its best site. The 12 chances that H₂ or CH₄ reacts at a collision with a metal were 1.6 decades off, too high in 12, which passes (rev-vdW-DF2 was 1.0 decades off, too high in 10, and passes). The 43 full layers' densities were 27% off, which misses. On metals the outcome was right for 42 of 43 molecules that react on heating, and 18 of 27 that leave whole, which misses. Another 5 of its slowest cases hadn't ended. No rate was checked for a precursor of Mo, Ru or Hf, on a native oxide, or for any precursor on a layer. Our H-terminated SiGe(100) is taken to keep all its H, but a dimer's loss of H₂ costs only 1.7 eV on average in r²SCAN+rVV10. So a hot face has some bare dimers, whose reactions are left out, and can outweigh those that are given. The SiO₂ slab isn't in its lowest form. The values here count from the slab as it was prepared, unless they say otherwise.", "definitions": "Energies are electronic ones, in eV, with no zero-point term. A binding energy, a top and a reaction energy count from the surface and the molecule apart, and are negative where they lie lower. A reaction's top is its highest saddle, or what stands in for one, and its products may lie higher still. Its barrier is that top above the whole molecule's bound state, as it's given. No barrier was searched between that state and the gas or a path's start, so the desorption barrier is taken as the binding's size. A reaction's values are those of the site where its path was followed, and its product may lie lower at another. A table of the fastest reaction's rates takes each method's own fastest at each temperature. But on a layer each reaction's way in from the gas was followed too, and gives the top where it's the harder step. A layer's loss counts from the intact layer, with any co-reactant apart. It's that of one of the better-held molecules, so a weaker one may go sooner, and the last ones later. A method that has no value for it is given r²SCAN+rVV10's in the fates. Those and the uptakes are a freshly dosed layer's, before any co-reactant. A star marks what is bound to the surface, and ·H a molecule or ligand that has taken up a hydrogen.", "rates": {"about": "Rates are by transition-state theory, from each named method's energies on r²SCAN+rVV10's structures, with a value for each temperature. The spread is the range of the methods' logarithms. rev-vdW-DF2 and optB88-vdW are close kin, so their agreement shows little. Gases are ideal, with their translation, rigid rotation, symmetry number and spin. Calculated vibrations are r²SCAN+rVV10's harmonic ones, of the whole molecule and of the surface's light atoms that it engages. A small imaginary one counts as real, and any under 50 cm⁻¹ is raised to that. Vibrations from the clean face are r²SCAN+rVV10's harmonic ones for the same sort of state without the inhibitor, so they leave out any entropy that crowding takes. Estimated vibrations come from a rule of ours, which turns a gas's rigid motions into soft vibrations and is fitted to calculated ones, so their prefactors are only typical ones. On 919 calculated states, most of them outside that fit, it misses the free energy's thermal part by 12% on average (about 13-fold in a rate at 280 °C), and by far more with bulky ligands, so it's shifted to match a like calculated state where there is one. Every site is taken to cover 0.2 nm², to match the calculated one, to ignore its neighbours and to trap each molecule that strikes it while it's empty. Desorption follows from that by detailed balance. “At once” marks a constant over kT/h, about 10¹³ s⁻¹, where this theory fails and no spread is given. A reaction's rate is how fast an unreacted site is converted for good, if that were its only reaction. A product can fall back until its by-product leaves, or until a further step uses it up, which is assumed to take a second. Only the time that a site spends unreacted is counted, so a rate can exceed that step's. A layer's group that leaves as a molecule counts as lost only once it's in the gas. The rate includes the wait for a molecule, so it can't exceed the collisions, and methods that all reach that limit may still differ on the barrier. Tunnelling, other conformers and a weakly bound molecule's free gliding are left out, so the spread isn't the whole error. These are single steps on an ideal face, and not rates of growth.", "celsius": [150, 250, 350], "pressures_Pa": {"precursor": 10, "inhibitor": 100, "co-reactant": 100}}, "surfaces": {"H-terminated SiGe": {"is": "Si₀.₅Ge₀.₅(100)-(2×1), with one H on each dimer atom", "note": "The alloy is one random arrangement, with each layer half Ge and every dimer Si–Ge, whereas Ge gathers at a real face.", "slab's_band_edges_from_the_vacuum_eV": {"r²SCAN+rVV10": {"highest_filled": -5.06, "lowest_empty": -3.38}, "HSE06-D3(BJ)": {"highest_filled": -5.27, "lowest_empty": -3.2}}}, "SiO₂": {"is": "amorphous SiO₂ with 4.1 OH per nm²", "note": "This is one patch of 1.5 nm² of one glass, whose sites differ from each other and from other patches'. It has strained small rings, and hollows about 5 Å deep.", "slab's_band_edges_from_the_vacuum_eV": {"r²SCAN+rVV10": {"highest_filled": -8.15, "lowest_empty": -1.93}, "HSE06-D3(BJ)": {"highest_filled": -9.09, "lowest_empty": -1.75}}}}, "precursor_on_the_clean_surfaces": {"H-terminated SiGe": {"cell": "1.22 nm², 80 atoms before the gas, 2×2 k-points and 510 eV", "whole_molecule": {"held_by": "no bond or hydrogen bond, going by distances", "shortest_distances_Å": {"its Hf to the face's H": 2.31}, "binding_energy_eV": {"r²SCAN+rVV10": -0.51, "rev-vdW-DF2": -0.44, "optB88-vdW": -0.6, "ωB97M-V": -0.63}, "vibrations": "calculated", "desorption": {"log10_prefactor_per_second_at_250_C": 16.3, "log10_rate_constant_per_second": {"r²SCAN+rVV10": [11.4, 12.4, 13.0], "rev-vdW-DF2": [12.2, 13.0, "at once"], "optB88-vdW": [10.3, 11.5, 12.2], "HSE06-D3(BJ)": [8.6, 10.1, 11.1], "ωB97M-V": [10.0, 11.2, 12.0], "spread": [3.6, 2.9, null]}}}, "fastest_reaction_by_r²SCAN+rVV10_at_250_C": {"equation": "Si–H* + HfCl₄ → Si–Cl* + HfHCl₃", "sort": "a swap of its Cl for the hydrogen of the face's Si–H", "lengths_at_its_top_Å": {"Si–H, parting": 2.01, "Si–Cl, forming": 2.22, "Hf–H, forming": 1.88}, "barrier_eV": {"r²SCAN+rVV10": 1.16, "rev-vdW-DF2": 1.09, "optB88-vdW": 1.14, "HSE06-D3(BJ)": 1.14, "ωB97M-V": 1.24, "spread": "0.15 eV (13%)"}, "top_eV": {"r²SCAN+rVV10": 0.65, "rev-vdW-DF2": 0.64, "optB88-vdW": 0.53, "HSE06-D3(BJ)": 0.39, "ωB97M-V": 0.61, "spread": "0.26 eV (40%)"}, "reaction_energy_with_the_by_product_in_the_gas_eV": {"r²SCAN+rVV10": 1.18, "optB88-vdW": 1.09, "HSE06-D3(BJ)": 1.08, "ωB97M-V": 1.07}, "desorption_barrier_of_the_by_product_eV": {"r²SCAN+rVV10": 0.66, "rev-vdW-DF2": 0.56, "optB88-vdW": 0.67, "HSE06-D3(BJ)": 0.83, "ωB97M-V": 0.72, "spread": "0.27 eV (41%)"}, "vibrations": "calculated", "log10_prefactor_per_second_at_250_C": 12.0}, "log10_rate_of_the_fastest_reaction_per_site_per_second": {"r²SCAN+rVV10": [-9.1, -7.2, -6.1], "rev-vdW-DF2": [-8.8, -7.2, -5.9], "optB88-vdW": [-6.2, -5.0], "HSE06-D3(BJ)": [-7.6, -5.3, -4.2], "ωB97M-V": [-8.4, -5.8]}, "other_reactions": [{"equation": "Ge–H* + HfCl₄ → Ge–Cl* + HfHCl₃", "r²SCAN+rVV10": {"top_eV": 0.7, "reaction_energy_with_the_by_product_in_the_gas_eV": 1.35}}, {"equation": "Ge–H* + HfCl₄ → Ge–HfCl₃* + HCl", "r²SCAN+rVV10": {"top_eV": 0.94, "reaction_energy_with_the_by_product_in_the_gas_eV": 1.17}}]}, "SiO₂": {"cell": "1.45 nm², 101 atoms before the gas, 1×1 k-points and 540 eV", "whole_molecule": {"held_by": "2 bonds between its Hf and the face's O and 2 hydrogen bonds between its Cl and the face's H", "shortest_distances_Å": {"its Hf to the face's O": 2.32, "its Cl to the face's H": 2.36}, "its_most_stretched_bond": "Hf–Cl, by 6%", "bader_charge_of_the_bound_molecule_e": -0.04, "binding_energy_eV": {"r²SCAN+rVV10": -1.32, "rev-vdW-DF2": -1.03, "optB88-vdW": -1.28, "HSE06-D3(BJ)": -1.36, "ωB97M-V": -1.44, "spread": "0.41 eV (31%)"}, "vibrations": "calculated", "desorption": {"log10_prefactor_per_second_at_250_C": 17.4, "log10_rate_constant_per_second": {"r²SCAN+rVV10": [3.0, 5.7, 7.6], "rev-vdW-DF2": [6.4, 8.5, 9.9], "optB88-vdW": [3.5, 6.2, 8.0], "HSE06-D3(BJ)": [2.5, 5.4, 7.3], "ωB97M-V": [1.6, 4.6, 6.7], "spread": [4.8, 3.9, 3.2]}}}, "fastest_reaction_by_r²SCAN+rVV10_at_250_C": {"equation": "O–H* + HfCl₄ → O–HfCl₃* + HCl", "sort": "exchange of its Cl with the face's O–H", "lengths_at_its_top_Å": {"O–H, parting": 1.39, "H–Cl, forming": 1.43, "Hf–O, forming": 2.1}, "barrier_eV": {"r²SCAN+rVV10": 0.59, "rev-vdW-DF2": 0.57, "optB88-vdW": 0.59, "HSE06-D3(BJ)": 0.63, "ωB97M-V": 0.72, "spread": "0.15 eV (25%)"}, "top_eV": {"r²SCAN+rVV10": -0.73, "rev-vdW-DF2": -0.47, "optB88-vdW": -0.69, "HSE06-D3(BJ)": -0.73, "ωB97M-V": -0.72, "spread": "0.26 eV (36%)"}, "reaction_energy_with_the_by_product_in_the_gas_eV": {"r²SCAN+rVV10": -0.56, "rev-vdW-DF2": -0.43, "optB88-vdW": -0.59, "HSE06-D3(BJ)": -0.66, "ωB97M-V": -0.67, "spread": "0.24 eV (43%)"}, "desorption_barrier_of_the_by_product_eV": {"r²SCAN+rVV10": 0.5, "rev-vdW-DF2": 0.4, "optB88-vdW": 0.49, "HSE06-D3(BJ)": 0.43, "ωB97M-V": 0.49, "spread": "0.10 eV (20%)"}, "vibrations": "calculated", "log10_prefactor_per_second_at_250_C": 12.5}, "log10_rate_of_the_fastest_reaction_per_site_per_second": {"r²SCAN+rVV10": [4.2, 4.1, 4.0], "rev-vdW-DF2": [4.1, 3.7, 3.1], "optB88-vdW": [4.2, 4.1, 4.0], "HSE06-D3(BJ)": [4.2, 4.1, 4.0], "ωB97M-V": [4.1, 4.1, 4.0], "spread": [0.1, 0.4, 0.9]}}}, "inhibitor_on_the_clean_surfaces": {"H-terminated SiGe": {"cell": "1.22 nm², 80 atoms before the gas, 2×2 k-points and 510 eV", "whole_molecule": {"held_by": "no bond or hydrogen bond, going by distances", "shortest_distances_Å": {"its N to the face's H": 2.22}, "binding_energy_eV": {"r²SCAN+rVV10": -0.46, "rev-vdW-DF2": -0.46, "optB88-vdW": -0.62, "HSE06-D3(BJ)": -0.59, "ωB97M-V": -0.54, "spread": "0.16 eV (35%)"}, "vibrations": "calculated", "desorption": {"log10_rate_constant_per_second": {"r²SCAN+rVV10": [12.6, "at once", "at once"], "rev-vdW-DF2": [12.6, "at once", "at once"], "optB88-vdW": [10.7, 11.9, 12.7], "HSE06-D3(BJ)": [11.1, 12.2, 12.9], "ωB97M-V": [11.7, 12.7, "at once"], "spread": [null, null]}}}, "fastest_reaction_by_r²SCAN+rVV10_at_250_C": {"equation": "Ge–H* + SiMe₃(NMe₂) → Ge–SiMe₃* + HNMe₂", "sort": "exchange of its NMe₂ with the face's Ge–H", "lengths_at_its_top_Å": {"Ge–H, parting": 2.42, "H–N, forming": 1.02, "Si–Ge, forming": 2.82}, "barrier_eV": {"r²SCAN+rVV10": 0.9, "rev-vdW-DF2": 0.81, "optB88-vdW": 0.85, "HSE06-D3(BJ)": 0.84, "ωB97M-V": 1.0, "spread": "0.19 eV (21%)"}, "top_eV": {"r²SCAN+rVV10": 0.43, "rev-vdW-DF2": 0.35, "optB88-vdW": 0.23, "HSE06-D3(BJ)": 0.25, "ωB97M-V": 0.46, "spread": "0.23 eV (53%)"}, "reaction_energy_with_the_by_product_in_the_gas_eV": {"r²SCAN+rVV10": -0.07, "rev-vdW-DF2": -0.12, "optB88-vdW": -0.18, "HSE06-D3(BJ)": -0.32, "ωB97M-V": -0.08, "spread": "0.25 eV"}, "desorption_barrier_of_the_by_product_eV": {"r²SCAN+rVV10": 0.31, "rev-vdW-DF2": 0.3, "optB88-vdW": 0.4, "HSE06-D3(BJ)": 0.35, "ωB97M-V": 0.35, "spread": "0.10 eV (32%)"}, "vibrations": "calculated", "log10_prefactor_per_second_at_250_C": 11.0}, "log10_rate_of_the_fastest_reaction_per_site_per_second": {"r²SCAN+rVV10": [-8.7, -7.2, -6.2], "rev-vdW-DF2": [-7.8, -6.4, -5.5], "optB88-vdW": [-6.3, -5.3, -4.6], "HSE06-D3(BJ)": [-6.5, -5.4, -4.7], "ωB97M-V": [-9.1, -7.5, -6.4], "spread": [2.8, 2.2, 1.8]}, "other_reactions": [{"equation": "Si–H* + SiMe₃(NMe₂) → Si–SiMe₃* + HNMe₂", "r²SCAN+rVV10": {"top_eV": 0.73, "reaction_energy_with_the_by_product_in_the_gas_eV": 0.09}}, {"equation": "Si–H* + SiMe₃(NMe₂) → Si–NMe₂* + SiHMe₃", "r²SCAN+rVV10": {"top_eV": 0.78, "reaction_energy_with_the_by_product_in_the_gas_eV": -0.09}}]}, "SiO₂": {"cell": "1.45 nm², 101 atoms before the gas, 1×1 k-points and 540 eV", "whole_molecule": {"held_by": "1 hydrogen bond between its N and the face's H", "shortest_distances_Å": {"its N to the face's H": 1.61}, "its_most_stretched_bond": "Si–N, by 3%", "bader_charge_of_the_bound_molecule_e": 0.12, "binding_energy_eV": {"r²SCAN+rVV10": -1.08, "rev-vdW-DF2": -1.06, "optB88-vdW": -1.3, "HSE06-D3(BJ)": -1.18, "ωB97M-V": -1.06, "spread": "0.24 eV (22%)"}, "vibrations": "calculated", "desorption": {"log10_prefactor_per_second_at_250_C": 18.4, "log10_rate_constant_per_second": {"r²SCAN+rVV10": [6.5, 8.8, 10.3], "rev-vdW-DF2": [9.0, 10.5], "optB88-vdW": [4.0, 6.7, 8.6], "HSE06-D3(BJ)": [5.4, 9.6], "ωB97M-V": [6.9, 9.1, 10.6]}}}, "fastest_reaction_by_r²SCAN+rVV10_at_250_C": {"equation": "O–H* + SiMe₃(NMe₂) → O–SiMe₃* + HNMe₂", "doubts": ["Some of these results are doubtful; see the notes after them."], "sort": "exchange of its NMe₂ with the face's O–H", "lengths_at_its_top_Å": {"O–H, parting": 2.16, "H–N, forming": 1.02, "Si–O, forming": 1.93}, "barrier_eV": {"r²SCAN+rVV10": 0.45, "rev-vdW-DF2": 0.48, "optB88-vdW": 0.43, "HSE06-D3(BJ)": 0.54, "ωB97M-V": 0.38, "spread": "0.16 eV (36%)"}, "top_eV": {"r²SCAN+rVV10": -0.64, "rev-vdW-DF2": -0.59, "optB88-vdW": -0.87, "HSE06-D3(BJ)": -0.64, "ωB97M-V": -0.68, "spread": "0.28 eV (44%)"}, "reaction_energy_with_the_by_product_in_the_gas_eV": {"r²SCAN+rVV10": -0.99, "rev-vdW-DF2": -0.92, "optB88-vdW": -1.02, "HSE06-D3(BJ)": -1.01, "ωB97M-V": -1.0, "spread": "0.10 eV (10%)"}, "desorption_barrier_of_the_by_product_eV": {"r²SCAN+rVV10": 0.51, "rev-vdW-DF2": 0.47, "optB88-vdW": 0.66, "HSE06-D3(BJ)": 0.54, "ωB97M-V": 0.54, "spread": "0.19 eV (37%)"}, "vibrations": "calculated", "log10_prefactor_per_second_at_250_C": 12.1, "notes_on_the_results": {"doubts": ["An approximate top stands in for its transition state, so its rate is rough.", "Its top is a saddle that a separate search of ours found, and wasn't converged again here."]}}, "log10_rate_of_the_fastest_reaction_per_site_per_second": {"r²SCAN+rVV10": [4.4, 3.3, 2.6], "rev-vdW-DF2": [3.8, 2.8, 2.2], "optB88-vdW": [5.2, 5.1, 4.4], "HSE06-D3(BJ)": [4.1, 3.3, 2.6], "ωB97M-V": [4.8, 3.7, 2.9], "spread": [1.4, 2.3, 2.2]}}}, "inhibitor_layers": {"H-terminated SiGe": {"form": "a layer of SiC₃H₉ from SiMe₃(NMe₂), held by Si–Ge bonds, in place of some of the face's H (SiMe₃(NMe₂) + H* → SiC₃H₉* + C₂H₇N)", "molecules_in_the_cell": 3, "molecules_per_nm2": 2.4, "height_Å": 4.4, "bonds_to_the_face": {"Si–Ge": {"for_each_molecule": 1.0, "mean_Å": 2.4}}, "widest_opening_from_above_Å": 3.9, "widest_opening_with_one_missing_Å": 4.3, "energy_of_adding_the_first_eV": {"r²SCAN+rVV10": -0.08, "rev-vdW-DF2": -0.14, "optB88-vdW": -0.2, "HSE06-D3(BJ)": -0.33, "ωB97M-V": -0.09, "spread": "0.25 eV"}, "notes_on_the_results": {"doubts": ["By r²SCAN+rVV10 this form wouldn't be taken up in 100 s at 100 Pa and then stay for a second, between 100 and 300 °C, so the layer may not form."]}}, "SiO₂": {"form": "a layer of SiC₃H₉ from SiMe₃(NMe₂), held by Si–O bonds, in place of some of the face's H (SiMe₃(NMe₂) + H* → SiC₃H₉* + C₂H₇N)", "molecules_in_the_cell": 4, "molecules_per_nm2": 2.8, "height_Å": 3.1, "bonds_to_the_face": {"Si–O": {"for_each_molecule": 1.0, "mean_Å": 1.67}}, "share_of_the_face_hidden_from_above": 0.79, "widest_opening_from_above_Å": 3.2, "widest_opening_with_one_missing_Å": 5.1, "face's_protons_left_in_the_cell": {"O–H": 2}, "energy_of_adding_the_first_eV": {"r²SCAN+rVV10": -1.06, "rev-vdW-DF2": -0.97, "optB88-vdW": -1.11, "HSE06-D3(BJ)": -1.12, "ωB97M-V": -1.06, "spread": "0.15 eV (14%)"}, "loss_by_heat": {"equation": "C₃H₉OSi* + H* → C₃H₁₀OSi", "doubts": ["Some of these results are doubtful; see the notes after them."], "top_eV": {"r²SCAN+rVV10": 1.49, "rev-vdW-DF2": 1.39, "optB88-vdW": 1.46, "HSE06-D3(BJ)": 1.59, "ωB97M-V": 1.52, "spread": "0.20 eV (13%)"}, "reaction_energy_with_the_by_product_in_the_gas_eV": {"r²SCAN+rVV10": 2.16, "rev-vdW-DF2": 1.95, "optB88-vdW": 2.21, "HSE06-D3(BJ)": 2.31, "ωB97M-V": 2.17, "spread": "0.36 eV (17%)"}, "vibrations": "calculated and estimated", "log10_rate_per_molecule_per_second": {"r²SCAN+rVV10": [-5.6, -1.4], "rev-vdW-DF2": [-3.7, -0.4], "optB88-vdW": [-6.0, -1.5, 1.2], "HSE06-D3(BJ)": [-7.2, -2.5, 0.2], "ωB97M-V": [-5.7, -1.7, 0.8]}, "notes_on_the_results": {"doubts": ["Its top has no imaginary vibration among the atoms that were moved, so it's very flat, or needs more of the face to move.", "A path with a saddle 0.28 eV lower was passed over, for its poorer product or its other stages.", "The step C₃H₉OSi* + H* → C₃H₁₀OSi uses up a cell's 2 remaining acidic H, so by itself it can take at most 2 of its 4 molecules, and only thins the layer.", "The layer is crowded, in that its weakest molecule gains 0.4 eV less than a lone one in r²SCAN+rVV10. Any one molecule's loss can relieve that, so a fast loss may only thin the layer."]}}, "loss_by_H₂O": {"equation": "C₃H₉Si* + H₂O → C₃H₁₀OSi + H*", "doubts": ["Some of these results are doubtful; see the notes after them."], "top_eV": {"rev-vdW-DF2": 1.15, "ωB97M-V": 1.22}, "reaction_energy_with_the_by_product_in_the_gas_eV": {"rev-vdW-DF2": 0.29, "optB88-vdW": 0.51, "HSE06-D3(BJ)": 0.46, "ωB97M-V": 0.45}, "vibrations": "calculated", "log10_rate_per_molecule_per_second": {"rev-vdW-DF2": [-12.5, -9.8], "HSE06-D3(BJ)": [-14.0, -11.0, -9.0], "ωB97M-V": [-13.4, -10.5, -8.6]}, "notes_on_the_results": {"doubts": ["The layer is crowded, in that its weakest molecule gains 0.4 eV less than a lone one in r²SCAN+rVV10. Any one molecule's loss can relieve that, so a fast loss may only thin the layer."]}}}}, "precursor_on_a_full_layer": {"H-terminated SiGe": "It wasn't calculated, since this layer isn't shown to stay at any of these temperatures, by any of the methods.", "SiO₂": {"note": "These take the layer as given, though r²SCAN+rVV10 doesn't show it to stay at 350 °C.", "cell": "1.45 nm², with 149 atoms in the slab and its layer, 1×1 k-points and a cutoff of 540 eV", "whole_molecule": {"held_by": "no bond or hydrogen bond, going by distances", "shortest_distances_Å": {"its Hf to an inhibitor's C": 2.93}, "height_of_its_Hf_above_the_undisturbed_layer's_highest_heavy_atom_Å": 0.3, "bader_charge_of_the_bound_molecule_e": -0.02, "binding_energy_eV": {"r²SCAN+rVV10": -0.53, "rev-vdW-DF2": -0.39, "optB88-vdW": -0.66, "HSE06-D3(BJ)": -0.67, "ωB97M-V": -0.62, "spread": "0.28 eV (53%)"}, "vibrations": "estimated", "desorption": {"log10_prefactor_per_second_at_250_C": 16.5, "log10_rate_constant_per_second": {"r²SCAN+rVV10": [11.5, 12.5, 13.1], "rev-vdW-DF2": ["at once", "at once", "at once"], "optB88-vdW": [10.0, 11.3, 12.1], "HSE06-D3(BJ)": [9.8, 11.1, 12.0], "ωB97M-V": [10.4, 11.6, 12.4]}}}, "fastest_reaction_by_r²SCAN+rVV10_at_250_C": {"equation": "O–H* + HfCl₄ → O–HfCl₃* + HCl", "doubts": ["Some of these results are doubtful; see the notes after them."], "sort": "exchange of its Cl with the face's O–H", "lengths_at_its_top_Å": {"O–H, parting": 1.55, "H–Cl, forming": 1.36, "Hf–O, forming": 2.05}, "vibrations": "calculated and from the clean face and estimated", "log10_prefactor_per_second_at_250_C": 11.6, "notes_on_the_results": {"doubts": ["Its product is a lower form that another search met, perhaps at another place, and no path to that form was searched."]}}, "other_reactions": [{"equation": "O–[C₃H₉Si]* + HfCl₄ → O–HfCl₃* + [C₃H₉Si]Cl, where the inhibitor's group is in square brackets", "doubts": ["Some of these results are doubtful; see the notes after them."], "notes_on_the_results": {"doubts": ["Its saddle wasn't followed down to the reactants and the products.", "Its product is a lower form that another search met, perhaps at another place, and no path to that form was searched."]}}]}}, "precursor_on_a_layer_with_one_molecule_missing": {"H-terminated SiGe": "It wasn't calculated, since this layer isn't shown to stay at any of these temperatures, by any of the methods.", "SiO₂": {"note": "These take the layer as given, though r²SCAN+rVV10 doesn't show it to stay at 350 °C.", "cell": "1.45 nm², with 137 atoms in the slab and its layer, 1×1 k-points and a cutoff of 540 eV", "whole_molecule": {"held_by": "bonding of its Hf to the face's O", "shortest_distances_Å": {"its Hf to the face's O": 2.35}, "height_of_its_Hf_above_the_undisturbed_layer's_highest_heavy_atom_Å": -0.4, "bader_charge_of_the_bound_molecule_e": -0.06, "binding_energy_eV": {"r²SCAN+rVV10": -0.91, "rev-vdW-DF2": -0.67, "optB88-vdW": -0.95, "HSE06-D3(BJ)": -0.96, "ωB97M-V": -1.04, "spread": "0.37 eV (41%)"}, "vibrations": "estimated", "desorption": {"log10_prefactor_per_second_at_250_C": 17.4, "log10_rate_constant_per_second": {"r²SCAN+rVV10": [6.4, 8.5, 9.9], "rev-vdW-DF2": [9.2, 10.8, 11.9], "optB88-vdW": [5.9, 8.1, 9.6], "HSE06-D3(BJ)": [5.8, 8.0], "ωB97M-V": [4.8, 7.2, 8.8]}}}, "fastest_reaction_by_r²SCAN+rVV10_at_250_C": {"equation": "O–H* + HfCl₄ → O–HfCl₃* + HCl", "sort": "exchange of its Cl with the face's O–H", "lengths_at_its_top_Å": {"O–H, parting": 1.37, "H–Cl, forming": 1.45, "Hf–O, forming": 2.12}, "barrier_eV": {"r²SCAN+rVV10": 0.69, "rev-vdW-DF2": 0.6, "optB88-vdW": 0.62, "HSE06-D3(BJ)": 0.71, "ωB97M-V": 0.82, "spread": "0.22 eV (32%)"}, "top_eV": {"r²SCAN+rVV10": -0.22, "rev-vdW-DF2": -0.07, "optB88-vdW": -0.33, "HSE06-D3(BJ)": -0.25, "ωB97M-V": -0.23, "spread": "0.26 eV (118%)"}, "desorption_barrier_of_the_by_product_eV": {"r²SCAN+rVV10": 0.49, "rev-vdW-DF2": 0.39, "optB88-vdW": 0.46, "HSE06-D3(BJ)": 0.42, "ωB97M-V": 0.45, "spread": "0.10 eV (20%)"}, "vibrations": "calculated and from the clean face and estimated", "log10_prefactor_per_second_at_250_C": 13.1}, "log10_rate_of_the_fastest_reaction_per_site_per_second": {"r²SCAN+rVV10": [2.7, 2.1, 1.7], "rev-vdW-DF2": [1.0, 0.7, 0.6], "optB88-vdW": [3.8, 3.1, 2.6], "HSE06-D3(BJ)": [3.1, 2.5, 2.0], "ωB97M-V": [2.8, 2.2, 1.8], "spread": [2.8, 2.4, 2.0]}, "other_reactions": [{"equation": "O–[C₃H₉Si]* + HfCl₄ → O–HfCl₃* + [C₃H₉Si]Cl, where the inhibitor's group is in square brackets", "r²SCAN+rVV10": {"top_eV": 0.65}}]}}, "comparison": {"about": "These are calculated steps on ideal slabs, and no forecast of whether or where a film grows, even where the methods agree. A rule that we built on such steps called 22 of 50 published cases of selective deposition rightly (44%), where always saying “no selectivity” gets 25. What follows comes from the same states as the rates above. The precursor's uptake is how often an empty site gains it for at least a second. Where the bound molecule stays that long, every collision is assumed to count, less any that a calculated saddle before that state turns back. Otherwise it's the collisions times the chance of its likeliest reaction that leaves its central atom there. It has a range where a product can fall back or carry that atom off, or where the whole molecule, if it ignored its neighbours, would fill most sites but leaves within a second, as the further step that uses that state up takes a second or no time. Where r²SCAN+rVV10 has a by-product leave within that second, its calculated exit is the further step, and gives no range. By our own criterion the inhibitor stays where a lone molecule takes the layer's form within 100 s at 100 Pa, and then can't return to the gas within a second. A form that loses an H to a metal, or an acidic one to a bare metallic nitride's N or a metal's adsorbed O (whose hop to the metal is assumed), stays instead unless it's over 0.2 eV uphill in free energy, with that H adsorbed or gone as H₂ at 0.1 Pa, and always where we lack the H's energy. The layer is then taken to be complete, unless heat removes one of its molecules, or takes one over the top of a scission on a metal (other than a β hydrogen's), within a second, which may only thin it, and the precursor then has no rate. Nor has it where a form that wouldn't last crosses such a top, or loses one of two fragments other than H, sooner than it returns to the gas. Otherwise, where no form stays the surface is taken to be clean, though a few molecules may still break there, and where only another form does, whose layer wasn't calculated, the precursor has no rate. A layer is full by our own cut-off on what a further molecule gains, and a missing molecule's site is as it was before the inhibitor came. Further bonds, cross-links and reactions of a molecule's leftover ligands are left out, and only a few sorts of loss were searched. A form that has given off a by-product is assumed not to return, though on a hydroxylated oxide it might, by taking a neighbouring OH's proton.", "the_inhibitor's_fate": {"H-terminated SiGe": {"r²SCAN+rVV10": ["reacts too slowly to stay", "reacts too slowly to stay", "reacts too slowly to stay"], "rev-vdW-DF2": ["reacts too slowly to stay", "reacts too slowly to stay", "reacts too slowly to stay"], "optB88-vdW": ["reacts too slowly to stay", "reacts too slowly to stay", "reacts too slowly to stay"], "HSE06-D3(BJ)": ["reacts too slowly to stay", "reacts too slowly to stay", "reacts too slowly to stay"], "ωB97M-V": ["reacts too slowly to stay", "reacts too slowly to stay", "reacts too slowly to stay"]}, "SiO₂": {"r²SCAN+rVV10": ["stays", "stays", "is thinned by heat"], "rev-vdW-DF2": ["stays", "stays", "is thinned by heat"], "optB88-vdW": ["stays", "stays", "is thinned by heat"], "HSE06-D3(BJ)": ["stays", "stays", "is thinned by heat"], "ωB97M-V": ["stays", "stays", "is thinned by heat"]}}, "log10_of_the_precursor's_uptake_on_H-terminated SiGe_over_that_on_SiO₂": {"without the inhibitor": {"r²SCAN+rVV10": ["-15.5 to -12.9", "-13.2 to -11.3", "-11.5 to -10.1"], "rev-vdW-DF2": ["-15.1 to -12.7", "-12.5 to -10.7", "-10.3 to -8.9"], "optB88-vdW": ["-14.0 to -11.0", "-11.9 to -9.7", "-10.5 to -8.7"], "HSE06-D3(BJ)": ["-12.2 to -9.9", "-10.5 to -8.9", "-9.3 to -8.1"], "ωB97M-V": ["-16.0 to -12.5", "-13.6 to -10.9", "-11.9 to -9.8"], "spread": [3.8, 3.1, 2.6]}}, "at_250_C": {"the inhibitor": "By r²SCAN+rVV10, on H-terminated SiGe the inhibitor reacts too slowly to stay, and on SiO₂ it stays. On SiO₂ the inhibitor's own barrier is rough, as its top is no saddle. On SiO₂ heat removes a better-held molecule of the layer in very roughly 10^1 s (C₃H₉OSi* + H* → C₃H₁₀OSi, +2.2 eV), but that uses up the acidic H, and so only thins it. What that leaves can differ from the calculated gap. On SiO₂ one more molecule would still lower the free energy, by about 0.5 eV. On SiO₂ our full layer is denser than most measured trimethylsilyl layers on silica, so a real one may block far less.", "without the inhibitor": "By r²SCAN+rVV10, on H-terminated SiGe the precursor is taken up by reacting (Ge–H* + HfCl₄ → Ge–HfCl₃* + HCl), at about 10^-9 s⁻¹, or at about 10^-7 s⁻¹ if the product of another path (Si–H* + HfCl₄ → Si–Cl* + HfHCl₃), which can fall back or desorb, is used up at once. On H-terminated SiGe every H is taken to stay, but some may leave as H₂ at this temperature, and the uptake at the freed atoms, which is left out, could be far faster and so overturn any lead of the other face's. On SiO₂ the precursor is taken up by reacting (O–H* + HfCl₄ → O–HfCl₃* + HCl), at about 10^4 s⁻¹. Its calculated uptake is at least tenfold faster on SiO₂ by all 5 methods."}}, "run_times": {"about": "Measured hours of all the calculations that this pair draws on, most of which other records share. A card is a GPU.", "programs": ["dft", "dft", "PET-MAD-S 1.6.0", "simple-dftd3 1.7"], "r²SCAN+rVV10": {"core_hours": 522.12}, "rev-vdW-DF2": {"core_hours": 29.52}, "optB88-vdW": {"core_hours": 29.5}, "HSE06-D3(BJ)": {"core_hours": 121.58, "card_hours": 0.2}, "ωB97M-V": {"core_hours": 412.11, "card_hours": 0.4}, "searches, and other runs": {"core_hours": 362.0, "card_hours": 0.34}}}